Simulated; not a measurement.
{"formula": "AcNiF6", "space_group": "C2/m", "property": "magnetic ground state among collinear orders", "method": {"name": "r²SCAN+U (U = 2.4 eV on Ni)", "program": "dft", "known_error": "On oxides and halides with a U in our tests, it told rightly whether a magnet has a net moment or is an antiferromagnet in 158 of 184, missed measured ordered moments by 0.3 μB on average, and gave an order to 10 of 11 that really have none."}, "notes": ["The moments are spins alone, and a site's is that within a sphere whose radius is about 0.4 of its atom's shortest bond.", "A label such as F1 counts that element's sites, in the structure's order.", "The values with spin–orbit coupling rest on a further run, with no atom moved and the spins started along c. All the others leave it out.", "In our tests on five chlorides and bromides, the gap in r²SCAN with a U was up to 1.5 eV too narrow. We have tested no fluoride, whose gap may be several eV too narrow.", "With a U, an order of the d orbitals can distort a crystal far more than it really does."], "caution": "Some of these results are doubtful; see the notes after them.", "structure": {"cell": {"a": 5.969, "b": 7.012, "c": 4.939, "beta": 102.94}, "sites": [["Ni", "2a", 0, 0, 0], ["Ac", "2d", 0, 0.5, 0.5], ["F", "4i", 0.2841, 0, 0.9457], ["F", "8j", 0.1084, 0.1817, 0.2872]], "relaxed_in": "r²SCAN+U (U = 2.4 eV on Ni)", "starting_structure": "a calculated one from the Open Quantum Materials Database"}, "values": {"magnetic_order": "ferromagnetic", "kind_of_order_is_decided_in_this_method": false, "net_moment_μB_per_formula_unit": 1.0, "magnetisation_T": 0.12, "site_moments_μB": {"Ni": 0.9, "F1": -0.05, "F2": 0.03}, "with_spin_orbit": {"sizes_of_spin_moments_μB": {"Ni": 0.9}, "net_spin_moment_μB_per_formula_unit": 1.0}, "without_it_on_the_same_k_points": {"sizes_of_spin_moments_μB": {"Ni": 0.9}, "net_spin_moment_μB_per_formula_unit": 1.0}, "list_of_orders_from_another_structure_or_filling": [{"order": "spins opposed in all of the Ni–Ni pairs at 4.60 Å and all at 4.94 Å", "energy_meV_per_magnetic_atom": 0.0}, {"order": "parallel spins", "energy_meV_per_magnetic_atom": 0}, {"order": "spins opposed in half of the Ni–Ni pairs at 4.60 Å and none at 4.94 Å", "energy_meV_per_magnetic_atom": 0.2}, {"order": "spins opposed in all of the Ni–Ni pairs at 4.60 Å and none at 4.94 Å", "energy_meV_per_magnetic_atom": 0.5}]}, "ground_state": {"method": "r²SCAN+U", "program": "dft", "energy_above_hull_meV_per_atom": 0}, "notes_on_the_results": {"notes": ["By their coarse meshes of k-points, the list's energies can be several meV off.", "The runs in the list of orders had another structure, spin state or filling of the orbitals than the ground state, so their energies don't measure the coupling of its spins.", "The lowest orders that were compared lie within 1 meV per magnetic atom of each other, so in this method the crystal would order only below about 10 K, if at all, unless other pairs of spins couple more strongly.", "The crystal's relaxation began in space group R-3m with 8 atoms in the primitive cell, and didn't keep that symmetry.", "The magnetic order is undecided, since the lowest states are too close to rank with confidence. One of them has opposed spins and no net moment, and the values are for another.", "This is the lowest state found from 14 collinear starts. The list's distances and energies, per Ni, are from rougher runs with fewer k-points, on one structure close to the final one. With the two compared states relaxed and with the full k-points, the best other state lies within 0.1 meV per Ni of it. In the rougher runs, an opposed order at +0.2 meV per Ni has a gap in r²SCAN+U that is 0.41 eV wider than parallel spins'. The list leaves out further states, from +0.6 up.", "The starting structure's symmetry leaves electrons in a partly filled degenerate level, so strains that split it were tried too, and led to this state.", "Parallel spins gain 212 meV per Ni on leaving the crystal's symmetry, under which the electrons share a degenerate level's orbitals equally. That comes from filling some of those orbitals rather than others, together with the distortion, and mostly from the filling if the atoms hardly move.", "The electrons with a U may settle in several states, and this is the lowest that a search found in this cell. The orbitals with a U have less symmetry than the starting structure, and the atoms were free to follow."]}}